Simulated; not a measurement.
{"formula": "BiInO3", "space_group": "Pnma", "property": "core-level binding energy in X-ray photoemission", "of": {"line": "O 1s"}, "method": {"name": "HSE06 without the valence electrons' spin–orbit coupling, with a core electron taken out of one atom in a supercell of 80 atoms, and the valence electrons relaxed (ΔSCF)", "program": "dft", "known_error": "In our tests without moments, this calculation in HSE06 missed 25 measured lines of B to Ti by 0.45 eV on average, mostly on the low side."}, "notes": ["The hole leaves the supercell charged. The DFT code adds 0.35 eV for its periodic images, with the electrons' permittivity of 5.6 to 5.8 that it gives in r²SCAN.", "Counted from the valence band's top, an energy tells as much of that top as of the atom's charge, and a spectrum that is counted from the Fermi level would lie higher.", "The sites of O are numbered as the structure lists them, and a value without a site is the mean over its atoms.", "The energies are the calculation's own, with no measured line to set their scale. In the supercell, the DFT code's search for a lower state of the electrons was off. Satellites, vibrations and surfaces are left out.", "The remaining notes are on the crystal's structure and ground state.", "A real form can lie above another if it is made at high pressure or temperature. DFT can also misrank two forms, as r²SCAN puts rutile above anatase, and hcp Co above bcc.", "With spin–orbit coupling a gap in r²SCAN is usually too narrow, so it needn't be nearer the real one than the gap without."], "structure": {"cell": {"a": 6.038, "b": 8.125, "c": 5.6}, "sites": [["Bi", "4c", 0.0409, 0.25, 0.4881], ["In", "4a", 0, 0, 0], ["O", "4c", 0.4548, 0.25, 0.6327], ["O", "8d", 0.1842, 0.5576, 0.6701]], "relaxed_in": "r²SCAN", "starting_structure": "a calculated one from the Materials Project"}, "values": {"binding_energy_from_the_valence_band_top_eV": 527.04, "binding_energy_from_the_valence_band_top_by_site_eV": {"O1": 527.22, "O2": 526.95}, "counted_from": "the valence band's top"}, "ground_state": {"method": "r²SCAN", "program": "dft", "energy_above_hull_meV_per_atom": 36, "magnetic_order": "none"}, "notes_on_the_results": {"notes": ["The same calculation in plain r²SCAN gives a mean of 528.21 eV. Part of that difference is the core's own, and alike in all of the element's crystals.", "The remaining notes are on the crystal's structure and ground state.", "Another structure of this formula, one from the Materials Project in space group Pna2_1, lies 8 meV per atom below the crystal.", "Without spin–orbit coupling, a wide gap in r²SCAN of an oxide of Bi is typically within about 10% of the measured edge of absorption."]}, "run_times": {"this_property": ["HSE06 single point (20 atoms, 16 k-points): 20 s on 16 vCPUs (AMD EPYC).", "r²SCAN DFPT permittivity and Born charges with their ground state (20 atoms, 36 k-points, further k-points of its own for the field's response): 21 s on 16 vCPUs (AMD EPYC).", "pydefect, image-charge correction: 2 s on 4 vCPUs (AMD EPYC).", "HSE06 ΔSCF core-level binding energy from a ground state and a spin-polarised core-hole run, 2 runs (80 atoms, 4 k-points): 36 to 46 min each on 32 vCPUs (AMD EPYC).", "r²SCAN single point (20 atoms, 16 k-points): 8 s on 4 vCPUs (AMD EPYC).", "r²SCAN ΔSCF core-level binding energy from a ground state and a spin-polarised core-hole run, 2 runs (80 atoms, 4 k-points): 62 to 83 s each on 16 vCPUs (AMD EPYC).", "Together these used 44 vCPU-hours."]}}